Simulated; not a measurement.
{"step": "cyclo[CH(SiCl3)CHCHCHCH]* → cyclo[CH(SiCl2)CHCHCHCH]* + Cl*", "face": "NiSi(010)", "about": "Part of a network of reactions for the thermal atomic layer deposition of NiSi on itself. The slab was cut from the crystal at rev-vdW-DF2's lattice (a = 5.156, b = 3.364, c = 5.600 Å), and is 6.7 Å thick, with its lowest 40% of atoms held and Ni and Si outermost. In rev-vdW-DF2 its surface energy is 16% above that of the lowest face that was tried, (111), at chemical potentials midway between those of the film's equilibria with its two neighbouring solids. In rev-vdW-DF2's tests of this slab with Cl, CO and an adatom, a finer k-mesh than the energies' moved an energy of adsorption by up to 0.01 eV (0.9%), a wider cell (where the site was the same) by 0.05 eV (3.9%), and more held layers by 0.03 eV (2.3%), where the percentages are of those energies' mean size. Large adsorbates in the wide cell also shift the top atoms sideways, by up to 0.5 Å, which those tests don't cover. ", "method": "Plane-wave PAW DFT in our DFT code. rev-vdW-DF2 made the structures and vibrations, from starts that learned potentials proposed, and r²SCAN+rVV10, optB88-vdW and RPBE are single points on those structures. optB88-vdW is close kin to rev-vdW-DF2, so their agreement shows little, and RPBE has no dispersion, so it binds large fragments too weakly. A star marks what is adsorbed. Each fragment is alone in its cell on a clean face, where a film that grows is crowded and rough. Energies are electronic, with no zero-point energy unless they say so. The slab is Ni40Si40, with its lowest 32 atoms held, in a cell of 1.16 nm² by 25 Å, with a dipole correction. Its k-mesh is 2×2 shifted for structures and 3×3 shifted for energies, which are extrapolated from a Gaussian smearing of 0.2 eV. Each energy had a search for lower electronic states. rev-vdW-DF2's also tested for a magnet, and the other methods have spin only where it found one. Wavenumbers are with the slab held still, so by the reduced mass the stretch of a bond to one of its atoms is too low, by up to about half where that atom is much the lighter. Reactants and products are each at their lowest found, and apart, from runs that aren't among those timed here. For a metal complex that any cycle doses, a whole silane, H2, O2, O3 and N2O, that is only among the forms in which it lands from the gas. Free molecules and solids were relaxed in rev-vdW-DF2 too, in cells and meshes of their own, and each method has one cutoff for them and the slab. Atoms count as bonded within 1.22 times the sum of their covalent radii plus 0.1 Å, and hollows of different stacking aren't told apart.", "search": "The learned potential PET-MAD began 18 scans and 40 guesses with the bonds half made, and refined the lowest, which it also tried at 24 other places. Another learned potential climbed from 32 copies of the lowest tops. DFT tried 4 of the lowest paths, and a lower one may exist. Moves between sites and conformers are taken to be faster than the step. One calculator jumped between all these structures, which is the likely cause of any warning on its trajectory's energy.", "known_errors": ["Against 15 barriers of small molecules on Ru, Rh, Ir and NiAl, derived from measurements (three are those of functionals that match molecular beams, one of them RPBE), the mean absolute error was 0.41 eV (46% of the mean size) in rev-vdW-DF2, 0.50 (55%) in r²SCAN+rVV10, 0.35 (39%) in optB88-vdW and 0.16 (18%) in RPBE. On average rev-vdW-DF2 put the 7 from the gas 0.56 eV (77%) too low, the 5 splittings on the surface 0.29 eV (31%) too low and the 3 recombinations 0.28 eV (22%) too high. In rev-vdW-DF2, 29 differences between them of over 0.2 eV (0.87 on average) were 58% off, and 86% had the right sign. So rev-vdW-DF2 missed our pass mark (0.2 eV and 25%, with differences under 50% off and 85% right in sign). RPBE met it. Trends between faces are barely tested. No measured case had a halogen, a precursor or a large ligand, or was on Mo or a silicide.", "A random 162 steps were searched again on PET-MAD alone, about three times as hard and from another seed. In rev-vdW-DF2 its top was over 0.1 eV lower (about 14% of a typical barrier) in 24, and that much higher in 11. Only 10 of the lower ones were converged saddles that lead to the products, and those were at most 0.5 eV lower.", "As a test of the program alone, VASP made r²SCAN+rVV10 single points on the same structures for 1099 steps of smaller fragments without spin. Its barriers differed from our DFT code's by a mean 0.004 eV (0.6% of their mean size), and by at most 0.03."], "outcome": "The top is a saddle that was converged on DFT's forces, with a negative curvature along its mode. DFT relaxations from its two sides gave the structures before and after it. Those could stop at 0.05 eV/Å, so either may be a shelf and no true minimum.", "top_above_the_reactants_eV": {"rev-vdW-DF2": 1.42, "r²SCAN+rVV10": 1.52, "optB88-vdW": 1.44, "RPBE": 1.58, "range": "0.16 eV, 11% of their mean size (0.10 eV without RPBE)"}, "top_above_the_free_molecule_eV": {"rev-vdW-DF2": -0.88, "r²SCAN+rVV10": -1.17, "optB88-vdW": -0.84, "RPBE": 0.8, "range": "1.97 eV, 214% of their mean size (0.33 eV without RPBE)", "signs": "differ, but only by RPBE's"}, "reaction_energy_eV": {"rev-vdW-DF2": -0.99, "r²SCAN+rVV10": -1.08, "optB88-vdW": -0.92, "RPBE": -0.52, "range": "0.56 eV, 64% of their mean size (0.16 eV without RPBE)", "signs": "agree"}, "rates": {"about": "By transition-state theory, at kT/h over the highest in free energy of the top and the two sides, with no tunnelling, diffusion or count of equivalent paths. Where two fragments meet, a constant is per site, and is to be multiplied by both coverages. The adsorbate's atoms vibrate harmonically on a rigid slab, with imaginary modes and those under 50 cm⁻¹ raised to that, which understates the entropy of what is loosely bound.", "°C": [200, 300, 400], "forward": {"rev-vdW-DF2_zero_point_change_to_the_top_eV": -0.04, "rev-vdW-DF2_prefactor_over_the_top_at_300_°C_per_s": "1.2e+13", "log10_rate_constant_per_s": {"rev-vdW-DF2": [-1.7, 0.9, 2.8], "r²SCAN+rVV10": [-2.8, 0.0, 2.0], "optB88-vdW": [-1.9, 0.7, 2.6], "RPBE": [-3.4, -0.5, 1.6], "range": [1.7, 1.4, 1.2], "range_without_RPBE": [1.1, 0.9, 0.8]}}, "backward": {"rev-vdW-DF2_zero_point_change_to_the_top_eV": -0.01, "rev-vdW-DF2_prefactor_over_the_top_at_300_°C_per_s": "1.3e+13", "log10_rate_constant_per_s": {"rev-vdW-DF2": [-12.4, -8.0, -4.8], "r²SCAN+rVV10": [-14.4, -9.6, -6.2], "optB88-vdW": [-11.9, -7.5, -4.4], "RPBE": [-9.2, -5.3, -2.5], "range": [5.2, 4.3, 3.7], "range_without_RPBE": [2.5, 2.1, 1.8]}}, "from_the_gas": {"about": "Of an ideal gas that is trapped at every collision, and then either leaves or takes this step, on 15 sites a nm².", "collisions_per_site_and_s_at_10_Pa": [5700.0, 5200.0, 4800.0], "log10_chance_per_collision": {"rev-vdW-DF2": [0.0, 0.0, -0.2], "r²SCAN+rVV10": [0.0, 0.0, 0.0], "optB88-vdW": [0.0, -0.1, -0.4], "RPBE": [-15.2, -13.6, -12.4], "range": [15.2, 13.6, 12.4], "range_without_RPBE": [0.0, 0.1, 0.4]}}}, "in_rev-vdW-DF2": {"apart": {"cyclo[CH(SiCl3)CHCHCHCH]*": "C to 1 Si (×2); C to 1 Ni (×2)", "Cl*": "Cl to 1 Si", "cyclo[CH(SiCl2)CHCHCHCH]*": "Si to 1 Ni; C to 1 Si (×2); C to 1 Ni (×2)"}, "along_the_path": {"before": {"eV_against_the_top_on_the_structures_mesh": -1.4, "parting_Cl1–Si2_Å": 2.05, "bonded": "C to 1 Si (×2); C to 1 Ni (×2)"}, "top": {"eV_against_the_top_on_the_structures_mesh": 0.0, "parting_Cl1–Si2_Å": 2.84, "bonded": "Cl to 1 Si; C to 1 Si (×2); C to 1 Ni (×2)"}, "after": {"eV_against_the_top_on_the_structures_mesh": -0.33, "parting_Cl1–Si2_Å": 4.33, "bonded": "Cl to 1 Si; C to 1 Si (×2); C to 1 Ni (×2)"}}, "at_the_top": {"bonds_to_the_slab_Å": {"Cl1–Si(s)": [2.3], "C7–Si(s)": [1.92], "C9–Si(s)": [1.95], "C11–Ni(s)": [2.2], "C13–Ni(s)": [2.27]}, "own_bonds_Å": {"Si2–Cl3": 2.07, "Si2–Cl4": 2.07, "Si2–C5": 1.9, "C5–C7": 1.54, "C7–C9": 1.54, "C9–C11": 1.51, "C5–C13": 1.5, "C11–C13": 1.39}, "bader_charge_e": -1.75, "bader_charges_e": {"Cl1": -0.67, "Si2": 2.16, "Cl3": -0.72, "Cl4": -0.71, "C5": -0.63, "C7": -0.6, "C9": -0.59, "C11": -0.1, "C13": -0.09}, "work_function_eV": {"clean": 5.01, "with_it": 4.88}, "d_band_centre_of_the_bonded_atoms_when_clean_eV": -1.77, "moment_of_the_cell_μB": 0.61, "largest_move_of_a_slab_atom_Å": 0.35, "wavenumbers_cm-1": "114i 19 35 60 73 91 104 130 170 181 194 239 284 305 373 452 529 543 644 685 740 763 765 865 898 916 958 988 1034 1077 1093 1151 1162 1189 1210 1298 1420 2783 2874 3013 3078 3099", "structure_Å": "Cl1 0.00 0.00 2.18; Si2 -0.98 1.91 4.03; Cl3 -2.49 1.39 5.35; Cl4 0.48 3.01 5.02; C5 -1.63 2.77 2.46; H6 -2.24 1.92 2.06; C7 -0.42 3.08 1.57; H8 0.49 2.50 1.75; C9 -0.18 4.60 1.66; H10 0.47 4.86 2.53; C11 -1.59 5.10 1.93; H12 -1.81 6.15 2.11; C13 -2.39 4.06 2.41; H14 -3.36 4.20 2.88; Si(s) 0.82 0.14 0.04; Si(s) -1.23 2.79 -0.14; Si(s) 0.75 5.25 0.08; Ni(s) -2.82 4.47 0.22"}}, "notes": ["cyclo[CH(SiCl3)CHCHCHCH]* is taken as it lands from the gas, with no full bond from its Si to the slab. A form with one may be much lower, and may be the one in which it lands on another face.", "The top's structure and vibrations were found without spin. Its single point has spin, which lowers it by 0.03 eV in rev-vdW-DF2."], "run_times": ["a search for a fragment's poses with the learned potential PET-MAD (94 atoms): 811 s on 16 vCPUs (AMD EPYC).", "a search for a step's saddles with the learned potential PET-MAD (94 atoms): 1,179 s on 16 vCPUs (Intel Xeon).", "rev-vdW-DF2 search for a saddle and its ends in our DFT code, with the learned potential PET-MAD choosing the steps, 2 runs (94 atoms): 537 to 1,340 s each on 16 vCPUs (AMD EPYC, Intel Xeon).", "rev-vdW-DF2 relaxation of a slab in our DFT code (80 atoms): 40 s on 16 vCPUs (Intel Xeon).", "rev-vdW-DF2 single point on a slab in our DFT code, with a search for lower electronic states, 3 runs (80 to 94 atoms): 38 to 545 s each on 16 vCPUs (AMD EPYC, Intel Xeon).", "r²SCAN+rVV10 single point on a slab in our DFT code, with a search for lower electronic states, 2 runs (80 to 94 atoms): 477 to 478 s each on 16 vCPUs (Intel Xeon).", "optB88-vdW single point on a slab in our DFT code, with a search for lower electronic states, 2 runs (80 to 94 atoms): 35 to 936 s each on 16 vCPUs (AMD EPYC, Intel Xeon).", "RPBE single point on a slab in our DFT code, with a search for lower electronic states, 2 runs (80 to 94 atoms): 28 to 479 s each on 16 vCPUs (AMD EPYC, Intel Xeon).", "searches for saddles and their ends with a learned potential, and not DFT (94 atoms): 26 s on one shared H100.", "rev-vdW-DF2 force constants of an adsorbate by finite differences in our DFT code, 3 runs (94 atoms): 411 to 1,435 s each on 16 vCPUs (AMD EPYC, Intel Xeon)."]}